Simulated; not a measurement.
{"formula": "BaLaAu2", "space_group": "P2_1/m", "property": "Bader charges", "method": {"name": "r²SCAN, with Bader's analysis of the density", "program": "our DFT code", "known_error": "In our tests on over 100 crystals, our DFT code's and VASP's mean charges of an element differed by 0.01 e in the median, and by about 0.3 e at most, in perchlorates, where our DFT code's match a calculation with all the electrons."}, "notes": ["Sites are numbered by element in the order of the structure's list, and are given only where an element's atoms differ by 0.05 e or more.", "A Bader charge is not an oxidation state: in a salt it's usually smaller, and in an alloy it also counts how the atoms share the space.", "Our own script averages the atoms' charges, and gives any maximum of the density on a bond between two like atoms of a non-metal or metalloid to those atoms.", "Electrons between the atoms, as in an electride, count as an atom's unless the density has a maximum there.", "The values leave out spin–orbit coupling."], "values": {"mean_charges_e": {"Ba": 1.18, "La": 1.48, "Au": -1.33}, "charges_of_unlike_sites_e": {"Au1": -1.21, "Au2": -1.44}, "mean_basin_volumes_Å3": {"Ba": 28.1, "La": 25.1, "Au": 33.6}}, "structure": {"cell": {"a": 6.154, "b": 4.973, "c": 7.911, "beta": 96}, "sites": [["Ba", "2e", 0.1434, 0.25, 0.192], ["La", "2e", 0.3557, 0.25, 0.6807], ["Au", "2e", 0.6254, 0.25, 0.0519], ["Au", "2e", 0.8304, 0.25, 0.5271]], "relaxed_in": "r²SCAN", "starting_structure": "a calculated one from the Open Quantum Materials Database"}, "ground_state": {"method": "r²SCAN", "program": "our DFT code", "energy_above_hull_meV_per_atom": 43, "magnetic_order": "none"}, "notes_on_the_results": {"notes": ["The remaining notes are on the crystal's structure and ground state.", "Another structure of this formula, one from OQMD in space group Pmn2_1, lies 20 meV per atom below the crystal."]}, "run_times": {"this_property": ["Our DFT code, r²SCAN single point with Bader charges (8 atoms, 360 k-points): 9 s on 16 vCPUs (AMD EPYC)."]}}